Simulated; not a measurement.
{"formula": "HfH2Te", "space_group": "R3m", "property": "lattice thermal conductivity", "of": {"temperature_K": 600}, "method": {"name": "the phonons' Boltzmann equation with three-phonon, four-phonon and isotope scattering, and wave-like tunnelling between branches, on forces from r²SCAN", "program": "The DFT code, phono3py 4.13 and FourPhonon 1.3, with our own scripts for the force constants", "known_error": "In our tests near 300 K, some in PBEsol, crystals that were too anharmonic for this method or had imaginary modes came out at 0.3 to 4 times the measured value."}, "notes": ["The crystal is taken as perfectly ordered, and any mixing of its elements on one kind of site, as in a solid solution, would usually lower the conductivity, and greatly if their masses differ widely.", "Wavevectors q are in the reciprocal axes of the conventional cell.", "The values leave out spin–orbit coupling.", "The remaining notes are on the crystal's structure and ground state.", "With spin–orbit coupling a gap in r²SCAN is usually too narrow, so it needn't be nearer the real one than the gap without."], "caution": "Some of these results are doubtful; see the notes after them.", "values": {"conductivity_W_per_m_K": null}, "structure": {"cell": {"a": 3.581, "c": 14.941}, "sites": [["Hf", "3a", 0, 0, 0], ["H", "3a", 0, 0, 0.3179], ["H", "3a", 0, 0, 0.6195], ["Te", "3a", 0, 0, 0.8]], "relaxed_in": "r²SCAN", "starting_structure": "a calculated one from the Alexandria database"}, "ground_state": {"method": "r²SCAN", "program": "dft", "energy_above_hull_meV_per_atom": 0, "magnetic_order": "none"}, "notes_on_the_results": {"notes": ["The conductivity isn't settled, since at 600 K the calculated widths of its phonons are on average 12.0% of their frequencies, and we trust this perturbation theory only up to 8%. The fitted force constants give no imaginary phonon.", "The solution itself came to 3.20 W/(m K), as a mean over directions. That and the figures below may be far off, and count as no values. In our tests, crystals that were too anharmonic mostly came out at 0.4 to 0.9 times their measured conductivities, but CuI at 4 times. The force constants were fitted to the forces in 150 randomly displaced supercells, with Born charges found by perturbation theory with r²SCAN.", "By direction, the solution came to 3.22 W/(m K) in the plane of a and b, and 3.15 along c.", "The heat capacity is 2.47 MJ/(m³ K). In displacements as large as classical thermal motion's, the cubic forces are 21% of the harmonic ones. The strongest bonds set that figure, which says little of a loosely held atom. Over all the modes, most of which carry little heat, the phonons' widths are on average 12.0% of their frequencies. Four-phonon collisions make 16% of the scattering of those that carry the heat.", "Half of the heat is carried by phonons below 65 cm⁻¹, and nine tenths below 138, in a spectrum that reaches 1317 and whose widest gap runs from 223 to 503. Half is carried by free paths of over 10 nm, in modes that hold 1.7% of the heat capacity. Half is carried by phonons that are faster than 2.3 km/s, and half by those that live longer than 3.8 ps. These medians follow whichever modes still carry the heat, so more scattering can raise them.", "By frequency, in steps of 20 cm⁻¹ from zero, the shares of the heat are 16, 17, 13, 12, 17, 12, 4, 3, 1 and 2%, with 4% above 200. By branch, counted from the lowest at each wavevector, the first 6 carry 24, 39, 26, 2, 3 and 2%, and the other 6 together 4%.", "These are the 8 modes with the largest shares of the heat on this mesh of 4,335 wavevectors, each with its number of equivalent wavevectors, its frequency, speed and lifetime, and their joint share: branch 1 at q = (1/17, 0, 0), ×6, 14 cm⁻¹, 2.3 km/s, 110 ps, 4.5%; branch 2 at q = (0, 0, 1/5), ×2, 10 cm⁻¹, 2.2 km/s, 510 ps, 4.4%; branch 1 at q = (0, 0, 1/5), ×2, 10 cm⁻¹, 2.2 km/s, 510 ps, 4.4%; branch 3 at q = (0, 0, 1/5), ×2, 21 cm⁻¹, 4.7 km/s, 43 ps, 1.7%; branch 3 at q = (1/17, 0, 1/5), ×6, 34 cm⁻¹, 4.4 km/s, 13 ps, 1.5%; branch 3 at q = (1/17, 0, 0), ×6, 30 cm⁻¹, 4.7 km/s, 8.6 ps, 1.4%; branch 3 at q = (0, 1/17, 1/5), ×6, 32 cm⁻¹, 4.2 km/s, 11 ps, 1.1%; branch 1 at q = (1/17, 1/17, 1/5), ×12, 30 cm⁻¹, 2.9 km/s, 13 ps, 1.1%. The modes nearest Γ also stand for the longer waves that the mesh misses, so their shares, and those of the lowest frequencies, depend on the mesh. The four-phonon rates are sampled at random, so the lifetime and share of a mode that is scattered mostly that way can be far off.", "It would be 23% higher without four-phonon scattering, 1% higher with one isotope of each element, and 4% lower by relaxation times, which treat every collision as resisting the flow. Tunnelling between modes gives 11% of it, or 0.36 W/(m K), which is left out of the shares of the heat above. Our own correction for the longest sound waves, which phono3py's mesh samples poorly, gives 7% of the conductivity. In grains of 100 nm, whose walls scatter every phonon, it is 2.50 W/(m K), or 78% as much. That includes 0.36 W/(m K) of tunnelling, which was calculated again with the walls' scattering added to the modes' widths. Of the heat in those grains, tunnelling aside, half is carried below 82 cm⁻¹ and nine tenths below 154, and the lowest three branches carry 86%. With tunnelling, the conductivity within such a grain is 2.78 W/(m K) along a, 2.78 along b and 1.95 along c. Tunnelling isn't calculated again for the mean values without four-phonon scattering and with one isotope of each element, but is held at 0.36 W/(m K).", "By the fitted force constants, the lowest optical mode at Γ is 136 cm⁻¹, moving the atoms mostly perpendicular to c, with 58% of its kinetic energy on Te and 42% on Hf; and the lowest mode of the waves that double the cell, at q = (0, 0, 3/2), is 53 cm⁻¹, moving the atoms mostly perpendicular to c, with 60% of its kinetic energy on Hf and 40% on Te. A mode can be low because its atoms are heavy, so these shares needn't show which atom is held most loosely.", "At 600 K its phonons are strongly damped. Heat then also shifts their frequencies, which is left out, and can change the value by a third or more. Hydrogen's zero-point motion is large, and its effect on the force constants is left out. In our test, r²SCAN gave LiH 1.5 times its measured conductivity, and NaH 3 times a pressed pellet's.", "A separate calculation of its harmonic spectrum, by frozen waves, found no imaginary mode at its own wavevectors.", "The remaining notes are on the crystal's structure and ground state.", "Without spin–orbit coupling, a narrow gap in r²SCAN of a compound of Sb, Te, Hg or Tl can be too wide as well as too narrow."]}, "run_times": {"this_property": ["Drawing of randomly displaced supercells: 1 s on 4 vCPUs (Intel Xeon).", "r²SCAN single point, 150 runs: from 4 s (16 atoms, 3×3×3 k-mesh) to 14 s (32 atoms, 15 k-points) on 4 vCPUs (AMD EPYC), summing to 20 min.", "r²SCAN single point, 4 runs (32 atoms): from 7 s (32 k-points) to 18 s (36 k-points) on 16 vCPUs, summing to 43 s.", "r²SCAN DFPT permittivity and Born charges with their ground state (4 atoms, 500 k-points, 5,324-point k-mesh for the density and further k-points of its own for the field's response): 66 s on 4 vCPUs (AMD EPYC).", "phono3py and FourPhonon, phonon Boltzmann transport with three-phonon scattering and randomly sampled four-phonon processes, after a fit of force constants to given forces (4 atoms, 4,335 three-phonon q-points): 3.2 min on 16 vCPUs (AMD EPYC).", "Together these used 2.4 vCPU-hours."]}}